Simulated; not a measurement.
{"formula": "Ba3Al3As5", "space_group": "R-3c", "property": "spin–orbit splittings at the band edges", "method": {"name": "r²SCAN with spin–orbit coupling", "program": "dft", "known_error": "In our tests on 11 semiconductors with no atom heavier than tellurium, r²SCAN's split-off energies were typically 5% under the measured ones (in Carrier and Wei, arXiv:cond-mat/0403409), while its gaps are usually too narrow, and its spin splittings have had only one test against measurement (Sakano et al., arXiv:1205.3005)."}, "notes": ["The bands, and so the gap, were made self-consistent with spin–orbit coupling, with no atom moved.", "The crystal has an inversion, which with time reversal keeps every level twofold, so no band's spins are split.", "Coordinates of k are in the reciprocal axes of the conventional cell.", "The remaining notes are on the crystal's structure and ground state.", "The gap in r²SCAN+rVV10 is typically 20 to 30% too narrow, by our tests."], "structure": {"cell": {"a": 14.969, "c": 29.713}, "sites": [["Ba", "6a", 0, 0, 0.25], ["Ba", "12c", 0, 0, 0.1017], ["Ba", "36f", 0.0243, 0.472, 0.3272], ["Al", "18e", 0.271, 0, 0.25], ["Al", "36f", 0.0315, 0.4767, 0.0489], ["As", "18e", 0.6306, 0, 0.25], ["As", "36f", 0.0393, 0.2237, 0.9313], ["As", "36f", 0.0633, 0.1988, 0.3117]], "relaxed_in": "r²SCAN+rVV10", "starting_structure": "a measured one from the Crystallography Open Database"}, "values": {"r²SCAN_gap_without_the_coupling_eV": 1.66, "r²SCAN_gap_with_the_coupling_eV": 1.65, "valence_top_at": "zone-boundary point k = (0, 0.5, 1)", "conduction_bottom_at": "Γ", "valence_spin_splitting_meV": 0, "valence_spin_splitting_coefficient_α_eV_Å": 0, "conduction_spin_splitting_meV": 0, "conduction_spin_splitting_coefficient_α_eV_Å": 0}, "ground_state": {"method": "r²SCAN+rVV10", "program": "dft", "energy_above_hull_meV_per_atom": 0, "magnetic_order": "none"}, "notes_on_the_results": {"notes": ["Without the coupling, neither edge is a threefold level that lies clear of the other bands, so no split-off energy is given."]}, "run_times": {"this_property": ["r²SCAN single point, 2 runs (66 atoms): 17 s (9 k-points) and 25 s (3×3×3 k-mesh) on 16 vCPUs (AMD EPYC).", "r²SCAN single point with band energies, 2 runs (66 atoms, 9 k-points): 66 s (bands at 21 k-points) and 75 s (bands at 25 k-points) on 16 vCPUs (AMD EPYC).", "r²SCAN+SOC single point with band energies (66 atoms, 9 k-points, with a search for the band edges over many further k-points): 2.2 min on 16 vCPUs (AMD EPYC).", "Together these used 84 vCPU-minutes."]}}